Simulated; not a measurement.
{"formula": "Pd2ZrSn", "space_group": "Fm-3m", "property": "surface energy and work function", "of": {"face": "(1 0 0)", "terminations": ["ZrSn, with 2 Pd at 1.65 Å beneath it as cut", "2 Pd, with ZrSn at 1.65 Å beneath it as cut"]}, "method": {"name": "r²SCAN on a slab", "program": "dft", "known_error": "In our r²SCAN tests, work functions were 0.2 eV too low on average and up to 0.7 (37 faces of 16 crystals), and five elements' mean surface energies within 21% of measurement; compounds' are untested."}, "notes": ["The surface stress is rough: in our test on one face of a metal, it went from 0.8 to 1.9 N/m with the mesh and the thickness.", "The cut breaks 18.4 Pd–Sn (2.85 Å), 18.4 Pd–Zr (2.85 Å), 9.2 Pd–Pd (3.30 Å) and 9.2 Zr–Sn (3.30 Å) bonds per nm², for the two new faces together.", "The slab's two sides differ, so its energy and stress are their means, and any pair of numbers is in the order of the terminations.", "The slab is bare and stoichiometric. A learned potential (PET-OMat) chose its cut and starting positions, from which r²SCAN relaxed it, with its middle held. A reconstruction may have been missed, and no other thickness was tried.", "The values leave out spin–orbit coupling."], "values": {"mean_surface_energy_J_per_m2": 1.6, "work_function_eV": [3.59, 4.4], "mean_tensile_surface_stress_averaged_over_directions_N_per_m": 2.1, "outer_atoms_move_out_from_slab_middle_A": [{"Zr": -0.1, "Sn": 0.06}, {"Pd": -0.21}]}, "structure": {"cell": {"a": 6.593}, "sites": [["Pd", "8c", 0.25, 0.25, 0.25], ["Zr", "4a", 0, 0, 0], ["Sn", "4b", 0.5, 0.5, 0.5]], "relaxed_in": "r²SCAN", "starting_structure": "a calculated one from the Materials Cloud three-dimensional crystals database, as copied in the data set Massive Atomic Diversity", "slab": {"atoms": 20, "thickness_A": 16.5, "surface_cell": {"a": 4.66, "b": 4.66, "gamma": 90.0}}}, "ground_state": {"method": "r²SCAN", "program": "dft", "energy_above_hull_meV_per_atom": 47, "magnetic_order": "none"}, "notes_on_the_results": {"notes": ["Another cut of this face gives 1.65 J/m²."]}, "run_times": {"this_property": ["The learned potential PET-OMat, first guess at the structure, which DFT may not use (4 atoms): 10 s on 4 vCPUs (AMD EPYC).", "The learned potential PET-OMat, screening and relaxations of candidate slabs, 3 runs (at most 112 atoms): from 31 s (1 face) to 85 s (8 faces) on 16 vCPUs (AMD EPYC), summing to 2.6 min.", "r²SCAN relaxation in a fixed cell, 5 runs (cell with vacuum): from 20 s (16 atoms, 64 k-points, 6 steps) to 52 s (32 atoms, 40 k-points, 5 steps) on 16 vCPUs (AMD EPYC), summing to 3.2 min.", "r²SCAN single point, 6 runs: from 23 s (16 atoms, 144 k-points, cell with vacuum) to 57 s (8 atoms, 1,512 k-points) on 16 vCPUs (AMD EPYC), summing to 4.1 min.", "r²SCAN single point, 3 runs (4 atoms): from 32 s (2,592 k-points) to 62 s (3,024 k-points) on 4 vCPUs (AMD EPYC), summing to 2.2 min.", "Together these used 2.8 vCPU-hours.", "These runs were for 5 cuts of its faces together."]}}